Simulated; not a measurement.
{"formula": "MgGaAl", "space_group": "P-6m2", "property": "relaxed structure and formation energy", "method": {"name": "r²SCAN", "program": "dft", "known_error": "On alloys and other crystals with few anions or none in our tests, it missed measured formation enthalpies by 0.05 eV per atom and volumes by 1.5% on average. Its competing phases and elements may have used any of our builds. Put on one zero, their energies agreed within 0.13 meV per atom in nine of ten, but about one magnetic run in fifty ended in another state."}, "notes": ["A learned potential took the relaxation's first steps, and DFT finished it. No distortion of lower symmetry was looked for, except any that an order of spins or orbitals brings, so the crystal may be unstable against one.", "The hull is built from a list of measured and predicted phases of these elements, in the same method. Most of those were relaxed by a learned potential and then loosely by DFT, which in a few left the potential's cell as it was.", "The states at the Fermi level are averaged over about 0.1 eV.", "The formation energy is relative to hcp Mg, α-Ga and fcc Al."], "structure": {"cell": {"a": 4.549, "c": 3.026}, "sites": [["Mg", "1a", 0, 0, 0], ["Ga", "1d", "1/3", "2/3", 0.5], ["Al", "1f", "2/3", "1/3", 0.5]], "relaxed_in": "r²SCAN", "before_relaxation": {"source": "a calculated one from the Alexandria database", "space_group": "P-6m2", "cell": {"a": 4.709, "c": 2.908}, "sites": [["Mg", "1a", 0, 0, 0], ["Ga", "1d", "1/3", "2/3", 0.5], ["Al", "1f", "2/3", "1/3", 0.5]]}}, "values": {"formation_energy_eV_per_atom": -0.043, "energy_above_hull_meV_per_atom": 75, "cohesive_energy_eV_per_atom": 2.76, "band_gap_eV": 0.0, "states_at_fermi_level_per_eV_per_atom": 0.32, "unenhanced_sommerfeld_coefficient_mJ_per_K2_per_mol_of_atoms": 0.75, "density_g_per_cm3": 3.71, "volume_Å3_per_atom": 18.07, "magnetic_order": "none", "dimensions_of_bonding": 3, "is_polar": false, "nearest_neighbours_Å": {"Ga–Al": 2.63, "Mg–Mg": 3.03}, "neighbours": {"Mg": "2 Mg at 3.03 Å, 6 Al at 3.03 Å and 6 Ga at 3.03 Å", "Ga": "3 Al at 2.63 Å, 2 Ga at 3.03 Å and 6 Mg at 3.03 Å", "Al": "3 Ga at 2.63 Å, 2 Al at 3.03 Å and 6 Mg at 3.03 Å"}, "lowest_mixture_of_other_formulas": [{"formula": "MgGa", "space_group": "Cmcm", "share_of_atoms": 0.667, "formation_energy_eV_per_atom": -0.173, "structure_is_by_analogy": true}, {"formula": "Al", "share_of_atoms": 0.333}], "energy_above_that_mixture_meV_per_atom": 72}, "notes_on_the_results": {"notes": ["The crystal lies 75 meV per atom above another structure of this formula, one from Alexandria in space group Pnma. That structure has a formation energy of −0.119 eV per atom and 18.2 Å³ per atom, and is listed with 12 atoms in its primitive cell. On its own mesh of k-points, that structure's gap is zero in r²SCAN.", "The relaxed crystal is itself among the listed phases, one built by analogy with a form of SrGaAl.", "No moments survive from a start with parallel spins."]}, "run_times": {"relaxation_and_ground_state": ["The learned potential PET-MAD, first guess at the structure, which DFT may not use (3 atoms): 9 s on 4 vCPUs (Intel Xeon).", "r²SCAN single point, 3 runs (3 atoms): from 6 s (200 k-points, spin-polarised) to 10 s (768 k-points, spin-polarised, light settings) on 4 vCPUs (Intel Xeon), summing to 22 s.", "r²SCAN relaxation (3 atoms, 768 k-points, 4 steps): 10 s on 4 vCPUs (Intel Xeon).", "r²SCAN relaxation (3 atoms, 4,950 k-points, 4 steps): 8 s on 16 vCPUs (Intel Xeon).", "r²SCAN single point with band energies (3 atoms, 1,053 k-points, bands at 336 k-points): 10 s on 4 vCPUs (Intel Xeon).", "Together these used 5.5 vCPU-minutes."]}}